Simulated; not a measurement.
{"formula": "C17H12BrN3O6", "space_group": "P-1", "property": "Bader charges", "method": {"name": "r²SCAN+rVV10, with Bader's analysis of the density", "program": "our DFT code", "known_error": "In our tests on over 100 crystals, our DFT code's and VASP's mean charges of an element differed by 0.01 e in the median, and by about 0.3 e at most, in perchlorates, where our DFT code's match a calculation with all the electrons."}, "notes": ["Sites are numbered by element in the order of the structure's list, and are given only where an element's atoms differ by 0.05 e or more.", "A Bader charge is not an oxidation state: in a salt it's usually smaller, and in an alloy it also counts how the atoms share the space.", "Our own script averages the atoms' charges, and gives any maximum of the density on a bond between two like atoms of a non-metal or metalloid to those atoms."], "caution": "The crystal's structure or ground state is in some doubt; see the notes after the results.", "structure": {"cell": {"a": 7.096, "b": 7.68, "c": 14.704, "alpha": 90.74, "beta": 93.64, "gamma": 97.25}, "sites": [["C", "2i", 0.0035, 0.1442, 0.1553], ["C", "2i", 0.0112, 0.3996, 0.2894], ["C", "2i", 0.0567, 0.8965, 0.7589], ["C", "2i", 0.0553, 0.7727, 0.6874], ["C", "2i", 0.0696, 0.3173, 0.139], ["C", "2i", 0.0769, 0.4476, 0.2054], ["C", "2i", 0.105, 0.8206, 0.5931], ["C", "2i", 0.3403, 0.0517, 0.4145], ["C", "2i", 0.3693, 0.2238, 0.4518], ["C", "2i", 0.3733, 0.0205, 0.3252], ["C", "2i", 0.423, 0.5536, 0.8372], ["C", "2i", 0.4319, 0.3619, 0.3984], ["C", "2i", 0.4391, 0.1596, 0.2689], ["C", "2i", 0.4532, 0.7247, 0.8755], ["C", "2i", 0.463, 0.5241, 0.7486], ["C", "2i", 0.4698, 0.3348, 0.3063], ["C", "2i", 0.4777, 0.1374, 0.1765], ["H", "2i", -0.0003, 0.0425, 0.1033], ["H", "2i", 0.0327, 0.7259, 0.5429], ["H", "2i", 0.0683, 0.9506, 0.5773], ["H", "2i", 0.1295, 0.5824, 0.192], ["H", "2i", 0.2583, 0.824, 0.5876], ["H", "2i", 0.2911, 0.9422, 0.456], ["H", "2i", 0.3402, 0.246, 0.5223], ["H", "2i", 0.3505, 0.8881, 0.2973], ["H", "2i", 0.3663, 0.4461, 0.8787], ["H", "2i", 0.4224, 0.7466, 0.9456], ["H", "2i", 0.4392, 0.3925, 0.7191], ["H", "2i", 0.4532, 0.4954, 0.4255], ["O", "2i", 0.0631, 0.1907, 0.7935], ["O", "2i", 0.1177, 0.461, 0.5939], ["O", "2i", 0.1355, 0.2454, 0.9927], ["O", "2i", 0.1511, 0.6584, 0.3592], ["O", "2i", 0.2006, 0.5173, 0.0379], ["O", "2i", 0.2404, 0.1186, 0.6883], ["N", "2i", 0.0155, 0.5426, 0.3571], ["N", "2i", 0.1242, 0.0826, 0.7454], ["N", "2i", 0.1397, 0.3631, 0.0498], ["Br", "2i", 0.4328, 0.9081, 0.122]], "relaxed_in": "r²SCAN+rVV10", "starting_structure": "a measured one from the Crystallography Open Database"}, "values": {"mean_charges_e": {"C": 0.04, "H": 0.09, "O": -0.47, "N": 0.39, "Br": -0.08}, "charges_of_unlike_sites_e": {"C1": 0.06, "C2": 0.26, "C3": 0.25, "C4": 0.08, "C5": 0.27, "C6": 0.07, "C7": 0.01, "C8": -0.04, "C9": -0.05, "C10": -0.03, "C11": -0.03, "C12": -0.04, "C13": 0.0, "C14": 0.01, "C15": -0.04, "C16": -0.02, "C17": -0.14, "H1": 0.18, "H2": 0.08, "H3": 0.06, "H4": 0.18, "H5": 0.08, "H6": 0.07, "H7": 0.07, "H8": 0.09, "H9": 0.09, "H10": 0.09, "H11": 0.09, "H12": 0.06}, "mean_basin_volumes_Å3": {"C": 9.9, "H": 6.0, "O": 16.2, "N": 6.9, "Br": 36.0}}, "ground_state": {"method": "r²SCAN+rVV10", "program": "our DFT code", "energy_above_hull_meV_per_atom": 497, "magnetic_order": "none"}, "notes_on_the_results": {"notes": ["The remaining notes are on the crystal's structure and ground state.", "In our tests on crystals of molecules, so narrow a gap in r²SCAN+rVV10 was typically 25 to 40% narrower than HSE06's, which may itself be too narrow."]}, "run_times": {"this_property": ["Our DFT code, r²SCAN+rVV10 single point with Bader charges (78 atoms, 60 k-points): 67 s on 16 vCPUs (Intel Xeon)."]}}